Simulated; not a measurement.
{"formula": "VCoPt3", "space_group": "C2/c", "property": "Bader charges", "method": {"name": "r²SCAN, with Bader's analysis of the density", "program": "our DFT code", "known_error": "In our tests on over 100 crystals, our DFT code's and VASP's mean charges of an element differed by 0.01 e in the median, and by about 0.3 e at most, in perchlorates, where our DFT code's match a calculation with all the electrons."}, "notes": ["Sites are numbered by element in the order of the structure's list, and are given only where an element's atoms differ by 0.05 e or more.", "A Bader charge is not an oxidation state: in a salt it's usually smaller, and in an alloy it also counts how the atoms share the space.", "Our own script averages the atoms' charges, and gives any maximum of the density on a bond between two like atoms of a non-metal or metalloid to those atoms.", "Electrons between the atoms, as in an electride, count as an atom's unless the density has a maximum there.", "The values leave out spin–orbit coupling.", "The remaining notes are on the crystal's structure and ground state.", "r²SCAN puts the magnetic metals Cr, Fe and Co too low in energy beside many of their compounds, so one that has been made can seem unstable, most of all where that element is among its competing phases.", "r²SCAN can give a metal moments that are too large, or that the real one lacks, and can choose the wrong order."], "structure": {"cell": {"a": 4.639, "b": 13.871, "c": 4.628, "beta": 108.32}, "sites": [["V", "4e", 0, 0.1474, 0.25], ["Co", "4e", 0, 0.35, 0.25], ["Pt", "4e", 0, 0.5571, 0.25], ["Pt", "4e", 0, 0.7496, 0.25], ["Pt", "4e", 0, 0.9441, 0.25]], "relaxed_in": "r²SCAN", "starting_structure": "a calculated one from the Alexandria database"}, "values": {"mean_charges_e": {"V": 1.37, "Co": 0.5, "Pt": -0.62}, "charges_of_unlike_sites_e": {"Pt1": -0.49, "Pt2": -0.8, "Pt3": -0.57}, "mean_basin_volumes_Å3": {"V": 9.1, "Co": 10.5, "Pt": 17.0}}, "ground_state": {"method": "r²SCAN", "program": "our DFT code", "energy_above_hull_meV_per_atom": 44, "magnetic_order": "antiferromagnetic"}, "run_times": {"this_property": ["Our DFT code, r²SCAN single point with Bader charges (20 atoms, 378 k-points, spin-polarised): 3.5 min on 16 vCPUs (AMD EPYC)."]}}